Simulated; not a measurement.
{"formula": "YbMn2Sb2", "space_group": "P-3m1", "property": "Mössbauer parameters", "of": {"nucleus": "121Sb"}, "method": {"name": "r²SCAN+rVV10", "program": "dft", "known_error": "In our tests its isomer shifts missed 16 measured ones by 0.5 mm/s on average, and its quadrupole couplings missed 83 measured ones of various elements, three of them Sb's, by 10% in the median."}, "notes": ["The parameters are for atoms at rest. Velocities are for the γ ray of 37.13 keV. The coupling is eQVzz, for the ground level's tabulated quadrupole moment Q of −543 mb (Stone, IAEA, INDC(NDS)-0833, 2021).", "The hyperfine field rests on the calculated magnetic order, leaves out its orbital and dipolar parts, and isn't given as a value. At Sb in Pd₂MnSb it was 15% too large (Phys. Rev. C 13, OSTI 7362589).", "The isomer shift is against InSb, from the density at the nucleus by a straight line that is fitted to the measured shifts of 16 sites. In our tests that line put InSb itself at +0.47 mm/s, and not at zero. How well it ranks similar crystals hasn't been tested.", "Spin–orbit coupling is left out, which can move the gradients at and beside Yb and Sb. In our tests it moved some heavy elements' by next to nothing, and Bi's in Bi₂Se₃ by over half.", "The gradients are those of the magnetic state, whose order, uneven filling of the orbitals or slight distortion can give a site a gradient or an asymmetry that the structure's symmetry forbids.", "The remaining notes are on the crystal's structure and ground state.", "r²SCAN binds trivalent Yb too weakly, by about 0.6 eV for each Yb atom beyond its usual error, and divalent YbCl₂ by 0.4, in our tests against measurement.", "r²SCAN+rVV10 can give a metal moments that are too large, or that the real one lacks, and can choose the wrong order.", "r²SCAN's large moments on Mn made several metals' volumes over 5% too large in our tests."], "caution": "The crystal's structure or ground state is in some doubt; see the notes after the results.", "values": {"sites": {"Sb": {"isomer_shift_mm_per_s": 1.77, "quadrupole_coupling_mm_per_s": 0.16, "Vzz_1e21_V_per_m2": -0.36, "asymmetry": 0, "Vzz_axis": "along c (towards a neighbouring Mn)", "contact_hyperfine_field_T": null}}}, "structure": {"cell": {"a": 4.474, "c": 7.237}, "sites": [["Yb", "1a", 0, 0, 0], ["Mn", "2d", "1/3", "2/3", 0.3778], ["Sb", "2d", "1/3", "2/3", 0.7521]], "relaxed_in": "r²SCAN+rVV10", "starting_structure": "a measured one from the Crystallography Open Database"}, "ground_state": {"method": "r²SCAN+rVV10", "program": "dft", "energy_above_hull_meV_per_atom": 0, "magnetic_order": "antiferromagnetic"}, "notes_on_the_results": {"notes": ["At Sb the calculation gives a contact hyperfine field of size 7.3 T.", "By Löwdin's projections, Sb's valence shell holds 1.53 s and 4.23 p electrons, of which the p orbital along the axis of Vzz holds 1.40 electrons, and the two across it 1.41 each on average. These counts move charge from anions to cations, so they compare only between sites with like neighbours, and to about 0.03 electron. In our tests an imbalance of under 0.2 electron followed the gradient poorly. In a few test crystals an s electron was worth about −19 mm/s of shift, and a p electron +1.", "The remaining notes are on the crystal's structure and ground state.", "r²SCAN puts ytterbium's filled 4f states too high, which often closes a gap. In that functional the crystal's electrons nearly fill whole bands, so the real one may well be a semiconductor.", "Spin–orbit coupling takes the ground state's density of states at the Fermi level from 0.15 to 1.45 per eV per atom. So large a change may come from a sharp peak, and is then unreliable."]}, "run_times": {"this_property": ["r²SCAN+rVV10 single point with electric field gradients, 2 runs (5 atoms, spin-polarised): 52 s (1,764 k-points) and 1.9 min (3,600 k-points) on 16 vCPUs (AMD EPYC).", "r²SCAN+rVV10 single point (5 atoms, 847 k-points, spin-polarised): 31 s on 16 vCPUs (AMD EPYC).", "Together these used 52 vCPU-minutes."]}}